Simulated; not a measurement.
{"material": "amorphous SiO₂/largely crystalline HfO₂ with an oxide layer of 75% Ba and 25% Eu", "family": "dipole layers between amorphous silica and largely crystalline hafnia", "design": {"dopant": "Eu", "codopant": "Ba", "share": 75}, "added_cations_1e14_per_cm2": {"Ba": 5.44, "Eu": 1.81}, "method": "Learned potentials made this structure. NEP89 quenched the two films, and PET-MAD relaxed them, and then, with every mass set to 25 u, melted the middle of the stack at 5000 K, held it at 3200 K for 4.5 ps, cooled it to 1400 K in 9 ps and then to 100 K, and relaxed it. r²SCAN in VASP at 420 eV (PAW, Γ point, dipole correction) then relaxed it for up to 12 steps, towards 0.12 eV/Å. Atoms tagged 0 stayed where the potentials put them, and those tagged 2 moved as one body. A threshold shift is the vacuum step of a blank, which is the same stack with a layer of HfO₂, less this stack's. The learned potential is poor for open 4f shells, so it melted Y in place of Eu, and only the DFT relaxation tells the two apart. There Eu is trivalent, with its 4f electrons held in the core, so their levels are left out of the gap. Our DFT code has no PAW file of Eu, Gd or Yb with 4f in the core, so VASP calculated these cells. The undoped ones are our DFT code's.", "check_against_measurements": "This method missed its check: for six elements, differences between mean shifts were 0.32 V off, where 0.25 was allowed and predicting no change gives 0.44. That supports a large change's direction, and not its size. The other quantities are unchecked. No measured shift was compared for Ba. No measured shift was compared for Eu.", "limits": "There is no silicon channel, gate metal or fixed charge, and the layer was put at the interface by hand. The potentials have no explicit long-range electrostatics. PET-MAD's energies favour large dipoles more than r²SCAN's do, so it probably exaggerates differences between layers. The slab's free faces can set its gap. The melt's height is fixed by an assumed volume for each oxide, which the added thickness mostly repeats.", "note": "This is one small glass. Its step scatters from glass to glass by 0.6 to 1.2 V, depending on the layer, so only the mean of many is a prediction. A state's shares are of its weight inside VASP's PAW spheres, and another division would give other shares.", "zero_of_the_shifts": "The blank only adds HfO₂ to HfO₂, which should shift nothing, yet its vacuum step lies 0.26 ± 0.05 V from that of the stack with no layer, for an unknown cause. So the zero of these shifts is unsure by about that much, and those from the blank were mostly more negative than the measured ones.", "threshold_shift_of_all_cells_V": {"mean": -1.198, "standard_error": 0.086, "cells": 127, "mean_from_the_stack_with_no_layer": -0.934}, "r2SCAN": {"vacuum_step_hafnia_less_silica_eV": -0.338, "slab_gap_eV": 4.301, "highest_filled_state_shares": {"O": 0.92, "Si": 0.0, "Hf": 0.08, "Ba": 0.0, "Eu": 0.0}, "lowest_empty_state_shares": {"O": 0.41, "Si": 0.12, "Hf": 0.34, "Ba": 0.07, "Eu": 0.06}, "threshold_shift_V": -0.717, "largest_force_left_eV_per_angstrom": 0.114, "dopants": {"Ba": {"effective_coordination_number": 5.83, "oxygen_bond_angstrom": 2.747, "share_of_its_oxygens_on_Si": 0.39, "share_of_its_oxygens_on_Hf": 0.61}, "Eu": {"effective_coordination_number": 6.17, "oxygen_bond_angstrom": 2.335, "share_of_its_oxygens_on_Si": 0.31, "share_of_its_oxygens_on_Hf": 0.69}}, "Si_O_Si_bridges": 46, "oxygens_on_one_Si": 5, "O_O_bonds": 0}, "structure_from_the_learned_potentials": {"cell_angstrom": [10.5, 10.5, 30.0], "elements": "O Si O O O Si Si Si Si O O Si O O Si O O Si O O O Si O O O O O Si Si Si O O O O O Si O Si O Si O O O Si Si O O O Si Si O O Si O Si O O O O O O Si O O Si O O O O O O Si Hf O O Hf O Hf O Hf O O Hf O Hf O O O O O Hf Hf Hf O O Hf O O O Hf O Hf O Hf O O O O Hf Hf Hf Hf O Hf O O O Hf O O O O O Hf O Hf O O O O Hf O O O O Hf O O O O O Hf O O Ba Ba O Ba O O O Ba Eu Eu O O Ba O O O Ba", "tags": "00010110100001111010110111100011010001011100000110011110100001100101011122221121112222111111222122112222111122111222211221212211111221112122221111111111111111111", "positions_angstrom": [[9.705, 2.914, 5.53], [5.353, 4.503, 6.941], [2.316, 9.972, 6.054], [6.195, 3.719, 10.838], [0.91, 6.389, 7.87], [9.145, 6.069, 12.269], [5.497, 0.042, 11.891], [0.956, 6.766, 6.271], [1.552, 7.1, 11.869], [6.154, 0.969, 8.136], [7.594, 1.298, 5.968], [10.492, 2.656, 8.68], [0.578, 3.699, 7.585], [7.758, 8.76, 10.259], [4.949, 2.72, 11.143], [1.486, 7.265, 10.266], [1.769, 10.154, 10.616], [9.18, 1.547, 6.306], [5.273, 10.07, 10.33], [6.654, 5.392, 6.561], [1.217, 3.686, 11.914], [2.247, 10.009, 12.135], [1.204, 1.643, 9.058], [1.465, 0.458, 13.212], [8.217, 6.485, 13.478], [5.352, 1.675, 12.299], [9.232, 4.428, 12.349], [7.882, 5.614, 7.567], [3.874, 9.891, 6.591], [2.011, 6.292, 9.056], [0.173, 6.622, 12.575], [6.37, 6.33, 10.194], [5.508, 2.968, 6.424], [2.644, 5.925, 12.171], [10.183, 0.298, 5.957], [0.75, 9.684, 6.52], [4.953, 0.424, 5.888], [7.729, 7.229, 9.848], [9.308, 1.839, 7.905], [2.48, 4.506, 11.364], [9.722, 0.045, 10.152], [3.776, 3.66, 11.709], [0.666, 5.363, 5.448], [6.073, 1.426, 6.57], [3.725, 6.947, 6.753], [9.153, 5.271, 6.722], [5.13, 4.514, 8.562], [2.256, 4.854, 9.785], [10.169, 3.287, 11.685], [10.303, 4.247, 6.263], [4.221, 5.457, 6.296], [9.897, 3.195, 10.1], [0.708, 0.111, 9.487], [9.111, 9.455, 12.54], [6.318, 4.778, 9.643], [3.804, 10.355, 8.155], [9.889, 2.007, 12.66], [2.442, 7.147, 5.817], [4.506, 8.368, 6.516], [0.769, 9.697, 8.153], [0.193, 8.203, 6.054], [8.529, 9.936, 11.124], [7.337, 0.488, 11.52], [7.91, 7.113, 8.217], [4.909, 0.551, 9.105], [1.948, 8.462, 12.626], [7.689, 4.542, 8.788], [4.418, 1.939, 9.827], [3.37, 6.848, 8.35], [3.786, 10.293, 12.35], [8.88, 6.478, 10.725], [0.314, 1.395, 13.93], [0.982, 6.546, 24.114], [0.974, 2.544, 22.546], [0.982, 5.069, 22.73], [4.48, 1.292, 24.126], [6.906, 1.929, 15.44], [7.974, 9.632, 19.844], [2.732, 5.395, 24.546], [3.021, 8.309, 17.173], [8.735, 0.9, 20.015], [6.051, 9.546, 20.687], [6.229, 3.955, 23.02], [6.232, 0.144, 24.552], [0.978, 1.289, 24.125], [7.978, 10.322, 22.731], [4.032, 9.097, 18.732], [2.876, 8.768, 20.971], [0.814, 2.717, 18.951], [8.206, 2.74, 18.019], [1.572, 1.924, 20.49], [4.825, 0.376, 19.254], [7.98, 6.545, 24.116], [4.477, 7.792, 22.538], [0.98, 10.324, 22.724], [6.534, 8.949, 16.907], [2.729, 2.586, 24.5], [7.975, 2.545, 22.54], [1.53, 7.792, 18.559], [8.541, 6.778, 17.889], [6.232, 7.835, 24.494], [7.979, 1.293, 24.124], [4.481, 10.32, 22.737], [2.73, 3.953, 23.024], [9.386, 6.724, 19.744], [8.659, 8.827, 18.064], [5.33, 3.898, 17.698], [4.768, 9.034, 16.047], [6.23, 9.207, 23.022], [9.729, 9.21, 23.01], [5.438, 5.905, 17.756], [6.361, 2.171, 17.326], [9.627, 9.084, 20.899], [4.481, 6.54, 24.121], [2.724, 7.838, 24.491], [9.722, 2.589, 24.502], [7.976, 7.795, 22.531], [1.036, 8.738, 20.218], [1.111, 0.09, 19.666], [9.731, 5.4, 24.544], [4.479, 5.069, 22.731], [4.234, 5.955, 19.445], [9.73, 7.84, 24.481], [4.744, 7.751, 20.339], [4.477, 2.541, 22.541], [2.729, 9.206, 23.016], [6.743, 0.044, 18.155], [9.349, 4.083, 20.827], [4.544, 1.198, 17.45], [6.177, 7.74, 18.637], [7.884, 5.801, 20.733], [9.731, 0.145, 24.542], [6.23, 5.393, 24.544], [9.853, 5.975, 16.741], [6.897, 6.775, 16.462], [8.004, 2.724, 20.042], [2.725, 0.143, 24.545], [3.466, 1.536, 20.071], [7.98, 5.072, 22.728], [0.982, 7.794, 22.527], [6.227, 2.586, 24.495], [9.728, 3.957, 23.025], [6.554, 4.077, 20.935], [6.084, 1.999, 19.606], [9.091, 4.046, 15.343], [10.136, 8.363, 14.719], [7.644, 9.228, 15.32], [5.836, 7.341, 13.997], [2.541, 3.805, 20.907], [9.772, 0.506, 14.788], [3.869, 6.545, 16.677], [10.372, 0.857, 17.472], [7.729, 0.386, 13.891], [4.566, 3.629, 20.091], [1.886, 9.442, 16.082], [7.394, 5.355, 18.784], [3.643, 0.731, 15.052], [0.886, 2.498, 14.921], [5.983, 9.673, 13.163], [6.264, 6.769, 21.068], [1.002, 5.212, 19.25]]}, "structure_after_r2SCAN": {"cell_angstrom": [10.5, 10.5, 30.0], "elements": "O Si O O O Si Si Si Si O O Si O O Si O O Si O O O Si O O O O O Si Si Si O O O O O Si O Si O Si O O O Si Si O O O Si Si O O Si O Si O O O O O O Si O O Si O O O O O O Si Hf O O Hf O Hf O Hf O O Hf O Hf O O O O O Hf Hf Hf O O Hf O O O Hf O Hf O Hf O O O O Hf Hf Hf Hf O Hf O O O Hf O O O O O Hf O Hf O O O O Hf O O O O Hf O O O O O Hf O O Ba Ba O Ba O O O Ba Eu Eu O O Ba O O O Ba", "tags": "00010110100001111010110111100011010001011100000110011110100001100101011122221121112222111111222122112222111122111222211221212211111221112122221111111111111111111", "positions_angstrom": [[9.705, 2.914, 5.53], [5.353, 4.503, 6.941], [2.316, 9.972, 6.054], [6.196, 3.698, 10.829], [0.91, 6.389, 7.87], [9.178, 6.056, 12.245], [5.615, 0.013, 11.865], [0.956, 6.766, 6.271], [1.573, 7.12, 11.852], [6.154, 0.969, 8.136], [7.594, 1.298, 5.968], [10.492, 2.656, 8.68], [0.578, 3.699, 7.585], [7.788, 8.748, 10.241], [4.949, 2.701, 11.141], [1.495, 7.283, 10.248], [1.85, 10.163, 10.583], [9.18, 1.547, 6.306], [5.347, 10.07, 10.293], [6.654, 5.392, 6.561], [1.241, 3.712, 11.91], [2.362, 10.005, 12.096], [1.204, 1.643, 9.058], [1.696, 0.587, 13.115], [8.265, 6.494, 13.448], [5.364, 1.64, 12.275], [9.248, 4.412, 12.329], [7.882, 5.614, 7.567], [3.874, 9.891, 6.591], [2.011, 6.292, 9.056], [0.212, 6.587, 12.538], [6.383, 6.322, 10.198], [5.508, 2.968, 6.424], [2.687, 5.958, 12.147], [10.183, 0.298, 5.957], [0.75, 9.684, 6.52], [4.953, 0.424, 5.888], [7.748, 7.217, 9.847], [9.308, 1.839, 7.905], [2.508, 4.525, 11.369], [9.763, 0.054, 10.111], [3.801, 3.67, 11.715], [0.666, 5.363, 5.448], [6.073, 1.426, 6.57], [3.725, 6.947, 6.753], [9.153, 5.271, 6.722], [5.13, 4.514, 8.562], [2.272, 4.861, 9.785], [10.201, 3.283, 11.68], [10.303, 4.247, 6.263], [4.221, 5.457, 6.296], [9.919, 3.21, 10.093], [0.757, 0.109, 9.486], [9.228, 9.432, 12.455], [6.32, 4.77, 9.647], [3.804, 10.355, 8.155], [9.977, 1.981, 12.641], [2.442, 7.147, 5.817], [4.506, 8.368, 6.516], [0.769, 9.697, 8.153], [0.193, 8.203, 6.054], [8.589, 9.92, 11.074], [7.398, 0.485, 11.453], [7.91, 7.113, 8.217], [4.909, 0.551, 9.105], [1.928, 8.495, 12.605], [7.689, 4.542, 8.788], [4.396, 1.929, 9.826], [3.37, 6.848, 8.35], [3.921, 10.128, 12.296], [8.907, 6.452, 10.696], [0.501, 1.423, 13.877], [1.399, 6.529, 23.933], [1.39, 2.527, 22.365], [1.398, 5.052, 22.549], [4.897, 1.275, 23.945], [7.227, 2.056, 15.338], [8.385, 9.62, 19.714], [3.148, 5.378, 24.365], [3.404, 8.282, 17.044], [9.139, 0.886, 19.849], [6.461, 9.519, 20.549], [6.646, 3.938, 22.839], [6.648, 0.127, 24.371], [1.395, 1.272, 23.944], [8.394, 10.305, 22.55], [4.495, 9.071, 18.547], [3.312, 8.793, 20.791], [1.224, 2.687, 18.767], [8.569, 2.732, 17.894], [1.961, 1.922, 20.32], [5.218, 0.351, 19.162], [8.397, 6.528, 23.935], [4.893, 7.776, 22.357], [1.397, 10.307, 22.543], [6.822, 8.941, 16.837], [3.145, 2.569, 24.319], [8.392, 2.528, 22.359], [1.965, 7.772, 18.449], [8.9, 6.81, 17.766], [6.649, 7.818, 24.313], [8.396, 1.276, 23.943], [4.898, 10.303, 22.556], [3.147, 3.936, 22.843], [9.777, 6.707, 19.579], [9.048, 8.838, 17.935], [5.712, 3.893, 17.574], [5.085, 9.045, 15.916], [6.646, 9.19, 22.841], [10.146, 9.193, 22.829], [5.843, 5.89, 17.627], [6.72, 2.16, 17.236], [10.044, 9.072, 20.729], [4.897, 6.523, 23.94], [3.14, 7.821, 24.31], [10.139, 2.572, 24.321], [8.392, 7.778, 22.35], [1.46, 8.735, 20.085], [1.511, 0.078, 19.533], [10.148, 5.383, 24.363], [4.896, 5.052, 22.55], [4.616, 5.982, 19.271], [10.147, 7.823, 24.3], [5.166, 7.733, 20.193], [4.893, 2.524, 22.36], [3.145, 9.189, 22.835], [7.121, 0.028, 18.048], [9.758, 4.06, 20.647], [4.939, 1.171, 17.35], [6.612, 7.711, 18.53], [8.286, 5.776, 20.574], [10.148, 0.128, 24.361], [6.647, 5.376, 24.363], [10.206, 6.049, 16.59], [7.246, 6.792, 16.338], [8.398, 2.699, 19.922], [3.142, 0.126, 24.364], [3.841, 1.514, 19.914], [8.396, 5.055, 22.548], [1.399, 7.777, 22.346], [6.644, 2.569, 24.314], [10.145, 3.94, 22.844], [6.987, 4.056, 20.781], [6.483, 1.964, 19.484], [9.285, 4.077, 15.308], [10.31, 8.318, 14.714], [7.904, 9.268, 15.265], [5.912, 7.329, 13.984], [2.895, 3.8, 20.745], [10.065, 0.43, 14.73], [4.297, 6.547, 16.501], [10.691, 0.828, 17.365], [7.954, 0.441, 13.837], [4.949, 3.641, 19.937], [2.248, 9.41, 15.973], [7.769, 5.358, 18.625], [3.946, 0.69, 14.97], [0.996, 2.578, 14.845], [6.127, 9.707, 13.17], [6.66, 6.719, 20.922], [1.388, 5.187, 19.017]]}, "run_times": ["melt and quench of 2 cells with the learned potential PET-MAD, 64 runs (161 atoms): 1,944 to 5,264 s each on 4 vCPUs (AMD EPYC, Intel Xeon).", "r²SCAN relaxation in VASP, 128 runs (161 atoms): 1,142 to 6,429 s each on 16 vCPUs (AMD EPYC, Intel Xeon).", "HSE06 single point in VASP, 4 runs (161 atoms): 1,401 to 2,580 s each on 16 vCPUs (AMD EPYC)."]}